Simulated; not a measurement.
{"formula": "SiPF", "space_group": "P3m1", "property": "Bader charges", "method": {"name": "r²SCAN+rVV10, with Bader's analysis of the density", "program": "our DFT code", "known_error": "In our tests on over 100 crystals, our DFT code's and VASP's mean charges of an element differed by 0.01 e in the median, and by about 0.3 e at most, in perchlorates, where our DFT code's match a calculation with all the electrons."}, "notes": ["A Bader charge is not an oxidation state: in a salt it's usually smaller, and in an alloy it also counts how the atoms share the space.", "Our own script averages the atoms' charges, and gives any maximum of the density on a bond between two like atoms of a non-metal or metalloid to those atoms.", "The remaining notes are on the crystal's structure and ground state.", "The gap in r²SCAN+rVV10 is typically 20 to 30% too narrow, by our tests."], "values": {"mean_charges_e": {"Si": 2.51, "P": -1.62, "F": -0.89}, "mean_basin_volumes_Å3": {"Si": 6.8, "P": 31.4, "F": 18.7}}, "structure": {"cell": {"a": 3.514, "c": 5.354}, "sites": [["Si", "1a", 0, 0, 0], ["P", "1b", "1/3", "2/3", 0.1764], ["F", "1a", 0, 0, 0.7015]], "relaxed_in": "r²SCAN+rVV10", "starting_structure": "a calculated one from the Alexandria database"}, "ground_state": {"method": "r²SCAN+rVV10", "program": "our DFT code", "energy_above_hull_meV_per_atom": 81, "magnetic_order": "none"}, "run_times": {"this_property": ["Our DFT code, r²SCAN+rVV10 single point with Bader charges (3 atoms, 756 k-points): 8 s on 4 vCPUs (AMD EPYC)."]}}